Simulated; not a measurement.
{"formula": "Zn2InPN4", "space_group": "Pmn2_1", "property": "Raman spectrum", "method": {"name": "harmonic modes at Γ, from force constants, Born charges and Raman tensors by perturbation theory in r²SCAN, with Placzek's formula for a powder's areas at 532 nm and 300 K, off resonance", "program": "The DFT code, with our own scripts for the modes, their symmetries and their areas", "known_error": "In our tests on 40 insulators, half of 110 measured Raman lines were met within 1.4%, and nine in ten within 7%; the line of largest area was the one that is measured strongest in 8 of 10 crystals (whose spectra we took from memory), and no efficiency was set against a measured one."}, "notes": ["Strongest means of largest area. Widths aren't calculated, and a narrow line may stand taller.", "Stability away from Γ wasn't calculated.", "The remaining notes are on the crystal's structure and ground state.", "The gap in r²SCAN is typically 20 to 30% too narrow, by our tests."], "caution": "Some of these results are doubtful; see the notes after them.", "values": {"lines_allowed_by_symmetry": 45, "strongest_line_cm-1": 651, "strongest_line_percent_of_area": 28, "strongest_line_efficiency_1e-9_per_cm_per_sr": 180, "total_efficiency_1e-9_per_cm_per_sr": 640, "lines": [{"frequency_cm-1": 113, "symmetry": "A2", "area_percent_of_strongest": 9, "kinetic_energy_and_motion": "In 80%"}, {"frequency_cm-1": 113, "symmetry": "A1", "area_percent_of_strongest": 6, "kinetic_energy_and_motion": "In 65%, Zn 28%"}, {"frequency_cm-1": 120, "symmetry": "A2", "area_percent_of_strongest": "<1", "kinetic_energy_and_motion": "Zn 91%"}, {"frequency_cm-1": 132, "symmetry": "B2", "area_percent_of_strongest": "<1", "kinetic_energy_and_motion": "In 79%, Zn 18%"}, {"frequency_cm-1": 145, "symmetry": "B1", "area_percent_of_strongest": "<1", "kinetic_energy_and_motion": "Zn 47%, In 46%"}, {"frequency_cm-1": 158, "symmetry": "A2", "area_percent_of_strongest": "<1", "kinetic_energy_and_motion": "Zn 93%"}, {"frequency_cm-1": 167, "symmetry": "A1", "area_percent_of_strongest": 3, "kinetic_energy_and_motion": "Zn 52%, In 37%"}, {"frequency_cm-1": 167, "symmetry": "B1", "area_percent_of_strongest": 1, "kinetic_energy_and_motion": "Zn 95%"}, {"frequency_cm-1": 179, "symmetry": "B2", "area_percent_of_strongest": "<1", "kinetic_energy_and_motion": "In 45%, Zn 41%"}, {"frequency_cm-1": 185, "symmetry": "A1", "area_percent_of_strongest": 1, "kinetic_energy_and_motion": "Zn 60%, In 33%"}, {"frequency_cm-1": 188, "symmetry": "A2", "area_percent_of_strongest": "<1", "kinetic_energy_and_motion": "Zn 97%"}, {"frequency_cm-1": 193, "symmetry": "B2", "area_percent_of_strongest": "<1", "kinetic_energy_and_motion": "Zn 73%"}, {"frequency_cm-1": 196, "symmetry": "B1", "area_percent_of_strongest": "<1", "kinetic_energy_and_motion": "Zn 96%"}, {"frequency_cm-1": 206, "symmetry": "A1", "area_percent_of_strongest": 2, "kinetic_energy_and_motion": "Zn 78%, In 15%"}, {"frequency_cm-1": 217, "symmetry": "B2", "area_percent_of_strongest": "<1", "kinetic_energy_and_motion": "Zn 84%"}, {"frequency_cm-1": 327, "symmetry": "A1", "area_percent_of_strongest": "<1", "kinetic_energy_and_motion": "N 40%, P 30%, Zn 22%; shifts PN₄ groups"}, {"frequency_cm-1": 327, "symmetry": "B2", "area_percent_of_strongest": "<1", "kinetic_energy_and_motion": "N 38%, P 32%, Zn 28%; shifts PN₄ groups"}, {"frequency_cm-1": 332, "symmetry": "B1", "area_percent_of_strongest": "<1", "kinetic_energy_and_motion": "N 43%, P 29%, Zn 16%; shifts PN₄ groups"}, {"frequency_cm-1": 360, "symmetry": "A1", "area_percent_of_strongest": 17, "kinetic_energy_and_motion": "P 44%, N 39%, Zn 16%; shifts PN₄ groups"}, {"frequency_cm-1": 365, "symmetry": "A2", "area_percent_of_strongest": 8, "kinetic_energy_and_motion": "P 46%, N 44%; shifts PN₄ groups"}, {"frequency_cm-1": 388, "symmetry": "B2", "area_percent_of_strongest": "<1", "kinetic_energy_and_motion": "N 43%, P 39%; shifts PN₄ groups"}, {"frequency_cm-1": 424, "symmetry": "A2", "area_percent_of_strongest": "<1", "kinetic_energy_and_motion": "N 87%; turns PN₄ groups"}, {"frequency_cm-1": 471, "symmetry": "B2", "area_percent_of_strongest": 3, "kinetic_energy_and_motion": "N 96%; turns PN₄ groups"}, {"frequency_cm-1": 474, "symmetry": "A1", "area_percent_of_strongest": 79, "kinetic_energy_and_motion": "N 94%; turns PN₄ groups"}, {"frequency_cm-1": 484, "symmetry": "B1", "area_percent_of_strongest": 2, "kinetic_energy_and_motion": "N 89%; turns PN₄ groups"}, {"frequency_cm-1": 485, "symmetry": "A2", "area_percent_of_strongest": 2, "kinetic_energy_and_motion": "N 94%; turns PN₄ groups"}, {"frequency_cm-1": 506, "symmetry": "B1", "area_percent_of_strongest": "<1", "kinetic_energy_and_motion": "N 99%; turns PN₄ groups"}, {"frequency_cm-1": 564, "symmetry": "A2", "area_percent_of_strongest": "<1", "kinetic_energy_and_motion": "N 96%; bends PN₄ groups"}, {"frequency_cm-1": 574, "symmetry": "A1", "area_percent_of_strongest": 72, "kinetic_energy_and_motion": "N 97%; bends PN₄ groups"}, {"frequency_cm-1": 583, "symmetry": "B1", "area_percent_of_strongest": "<1", "kinetic_energy_and_motion": "N 94%; bends PN₄ groups"}, {"frequency_cm-1": 595, "symmetry": "B2", "area_percent_of_strongest": 1, "kinetic_energy_and_motion": "N 96%; bends PN₄ groups"}, {"frequency_cm-1": 610, "symmetry": "B1", "area_percent_of_strongest": 4, "kinetic_energy_and_motion": "N 76%, P 23%; bends PN₄ groups"}, {"frequency_cm-1": 613, "symmetry": "A1", "area_percent_of_strongest": 10, "kinetic_energy_and_motion": "N 68%, P 31%; bends PN₄ groups"}, {"frequency_cm-1": 623, "symmetry": "B2", "area_percent_of_strongest": 3, "kinetic_energy_and_motion": "N 75%, P 23%; bends PN₄ groups"}, {"frequency_cm-1": 634, "symmetry": "B2", "area_percent_of_strongest": 2, "kinetic_energy_and_motion": "N 80%, P 19%; bends PN₄ groups"}, {"frequency_cm-1": 651, "symmetry": "A1", "area_percent_of_strongest": 100, "kinetic_energy_and_motion": "N 83%, P 16%; bends PN₄ groups"}, {"frequency_cm-1": 652, "symmetry": "A2", "area_percent_of_strongest": 3, "kinetic_energy_and_motion": "N 89%; bends PN₄ groups"}, {"frequency_cm-1": 827, "symmetry": "A1", "area_percent_of_strongest": 2, "kinetic_energy_and_motion": "N 74%, P 26%; stretches P–N antisymmetrically"}, {"frequency_cm-1": 831, "symmetry": "B1", "area_percent_of_strongest": "<1", "kinetic_energy_and_motion": "N 70%, P 30%; stretches P–N antisymmetrically"}, {"frequency_cm-1": 856, "symmetry": "B2", "area_percent_of_strongest": "<1", "kinetic_energy_and_motion": "N 79%, P 21%; stretches P–N"}, {"frequency_cm-1": 863, "symmetry": "A2", "area_percent_of_strongest": 4, "kinetic_energy_and_motion": "N 66%, P 34%; stretches P–N antisymmetrically"}, {"frequency_cm-1": 864, "symmetry": "A1", "area_percent_of_strongest": 3, "kinetic_energy_and_motion": "N 76%, P 24%; stretches P–N antisymmetrically"}, {"frequency_cm-1": 877, "symmetry": "A1", "area_percent_of_strongest": 12, "kinetic_energy_and_motion": "N 94%; stretches P–N"}, {"frequency_cm-1": 883, "symmetry": "B2", "area_percent_of_strongest": 1, "kinetic_energy_and_motion": "N 90%; stretches P–N"}, {"frequency_cm-1": 897, "symmetry": "B2", "area_percent_of_strongest": "<1", "kinetic_energy_and_motion": "N 69%, P 31%; stretches P–N antisymmetrically"}], "optical_modes_by_where_symmetry_allows_them": {"Raman": "10A2", "Raman and infrared": "13A1 + 9B1 + 13B2"}, "mean_electronic_permittivity": 5.42}, "structure": {"cell": {"a": 6.389, "b": 5.513, "c": 5.226}, "sites": [["Zn", "4b", 0.2477, 0.1694, 0], ["In", "2a", 0, 0.3476, 0.4986], ["P", "2a", 0, 0.6806, 0.0015], ["N", "2a", 0, 0.3912, 0.9101], ["N", "2a", 0, 0.6958, 0.3169], ["N", "4b", 0.2095, 0.8222, 0.8866]], "relaxed_in": "r²SCAN", "starting_structure": "a calculated one from the Alexandria database"}, "ground_state": {"method": "r²SCAN", "program": "dft", "energy_above_hull_meV_per_atom": 0, "magnetic_order": "none"}, "notes_on_the_results": {"notes": ["With a least direct gap of only 1.85 eV in r²SCAN, the Raman strengths are rough, and in our test a gap of 1.2 eV gave ZnO the wrong strongest line. They grow fast as a gap narrows, so any error in the gap shows in them, and a laser of 2.33 eV that is near the real gap, or above it, gives other strengths, by resonance.", "Polar modes are given at their transverse frequencies, with only the Raman area that is scattered within about 15 cm⁻¹ of those. Their longitudinal and oblique waves scatter at other frequencies, up to 959 cm⁻¹, and are left out of the lines, the total and the shares."]}, "run_times": {"this_property": ["r²SCAN DFPT Γ-point phonons, permittivity and Born charges with their ground state (16 atoms, 96 k-points, further k-points of its own for the field's response): 66 s on 16 vCPUs (AMD EPYC).", "r²SCAN DFPT Raman tensors and χ⁽²⁾ with their ground state (16 atoms, 80 k-points, 294-point k-mesh for the density and further k-points of its own for the field's response): 2.8 min on 16 vCPUs (AMD EPYC).", "Together these used 63 vCPU-minutes."]}}